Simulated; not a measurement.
{"material": "amorphous Ti₀.₈Al₀.₂O₁.₆₃N₀.₁₈ on GaN", "family": "amorphous insulators on GaN and silicon carbide", "design": {"channel": "GaN", "host": "Ti", "guest": "Al", "share": 0.2, "nitrogen": 0.1}, "what": "one periodic stack of amorphous Ti₀.₈Al₀.₂O₁.₆₃N₀.₁₈ and GaN(0001), with two interfaces", "formula": "Al8Ga120Ti32H18N128O73", "method": "Quenched from the melt with the learned potential PET-MAD, and partly relaxed in r²SCAN with the channel's inner planes held. The barriers use this stack's line-up, HSE06 edges for the channel, and dielectric-dependent PBE0 edges for the vibrating glass. The channel is two mirrored halves, whose backs are capped with hydrogen and face each other across a gap.", "check_against_measurements": {"summary": "Barriers for holes were compared with 18 photoemission values from three groups, mostly of simple oxides on GaN. A change of insulator within one group's values was 0.63 eV off, against 1.03 eV for predicting no change, but among the metal oxides alone it was hardly better than predicting no change. Barriers for electrons failed the same check (1.6 eV off, no better than no change), and oxynitrides, the interface's own dipole and the other properties are unchecked.", "properties": {"barrier for holes": {"bar": "missed, with an error in a change of 0.63 eV, where 0.5 was allowed and predicting no change gives 1.03", "least_change_taken_as_resolved": "0.65 eV"}}, "failed": {"barrier for electrons": "an error in a change of 1.63 eV, against a bar of 0.50 and 1.60 for predicting no change"}}, "known_limit": "Against 12 measured cases on GaN and SiC, ten of this method's conduction edges were within about 0.8 eV, as often high as low. MgO's was about 3 eV too low, and that of an oxide of Al and Ti 1.5 eV too high. So a change in the barrier for electrons between insulators was no better than predicting none.", "caveats": ["By our own rule, a cell is partly crystallised if its cations' strongest Bragg peak is over half a perfect crystal's. Glassy ones have 0.15 to 0.4 of it, and some lie between.", "The hybrid's gaps of these glasses can miss those of real films by about 2 eV either way. Silica's is 9.9 eV against a measured 8.9 (Afanas'ev and Stesmans, 2000), and MgO's barriers on GaN are 2.3 eV for holes and 0.1 for electrons, against a measured 1.2 and 2.8 (Supardan and colleagues, 2019)."], "why_null": "On GaN, this method put the conduction edge about 3 eV too low for MgO, and 1.5 eV too high for an oxide of Al and Ti, so it gives no barrier for electrons for insulators like those.", "against_photoemission": "This very pair wasn't compared. In the check's TiO₂ on GaN, the insulator's conduction edge over the channel's valence edge is 0.53 eV above one group's measured value, and the barrier for holes is 0.34 eV above one group's measured value. Nitrogen moves the valence edge, and this design may miss by another amount.", "quench_ps": 13.8, "partly_crystallised": false, "strongest_bragg_peak_of_the_cations": 0.352, "barriers_ev": {"electrons": null, "holes": 0.289}, "r2scan_gap_at_one_k_point_ev": 2.273, "largest_force_left_ev_angstrom": 0.086, "structure_from_learned_potential": {"lattice_angstrom": [[9.567, 5.524, 0.0], [-9.567, 5.524, 0.0], [0.0, 0.0, 46.019]], "sites_fractional": [["Ga", 0.001, 0.4998, 0.6093], ["Ga", 0.1629, 0.8301, 0.6088], ["Ga", 0.9998, 0.9976, 0.6119], ["Ga", 0.1628, 0.3314, 0.6108], ["Ga", 0.3314, 0.6697, 0.6095], ["Ga", 0.3294, 0.1696, 0.6081], ["Ga", 0.4988, 0.4991, 0.6087], ["Ga", 0.6647, 0.8333, 0.6087], ["Ga", 0.5008, 0.0027, 0.6113], ["Ga", 0.6594, 0.3291, 0.6099], ["Ga", 0.8289, 0.6645, 0.6089], ["Ga", 0.833, 0.1606, 0.6076], ["N", 0.1648, 0.6657, 0.5946], ["N", 0.3319, 0.0003, 0.5973], ["N", 0.1601, 0.1647, 0.5953], ["N", 0.3303, 0.5003, 0.5971], ["N", 0.4985, 0.8356, 0.5957], ["N", 0.4979, 0.3334, 0.5943], ["N", 0.664, 0.6663, 0.5952], ["N", 0.8341, 0.9944, 0.595], ["N", 0.6671, 0.1663, 0.5959], ["N", 0.8305, 0.4967, 0.5973], ["N", 0.9972, 0.8316, 0.5956], ["N", 0.9977, 0.3321, 0.5956], ["Ga", 0.1666, 0.6666, 0.5528], ["Ga", 0.3336, 0.0, 0.5538], ["Ga", 0.1649, 0.1661, 0.5533], ["Ga", 0.3326, 0.4998, 0.5538], ["Ga", 0.5, 0.834, 0.5534], ["Ga", 0.5, 0.3335, 0.5527], ["Ga", 0.6664, 0.6668, 0.553], ["Ga", 0.8341, 0.9988, 0.553], ["Ga", 0.6665, 0.1664, 0.5534], ["Ga", 0.833, 0.4993, 0.5538], ["Ga", 0.9997, 0.8339, 0.5534], ["Ga", 0.0002, 0.3333, 0.5533], ["N", 0.0, 0.5, 0.5394], ["N", 0.1667, 0.8333, 0.5394], ["N", 0.0, 0.0, 0.5394], ["N", 0.1667, 0.3333, 0.5394], ["N", 0.3333, 0.6667, 0.5394], ["N", 0.3333, 0.1667, 0.5394], ["N", 0.5, 0.5, 0.5394], ["N", 0.6667, 0.8333, 0.5394], ["N", 0.5, 0.0, 0.5394], ["N", 0.6667, 0.3333, 0.5394], ["N", 0.8333, 0.6667, 0.5394], ["N", 0.8333, 0.1667, 0.5394], ["Ga", 0.0, 0.5, 0.4968], ["Ga", 0.1667, 0.8333, 0.4968], ["Ga", 0.0, 0.0, 0.4968], ["Ga", 0.1667, 0.3333, 0.4968], ["Ga", 0.3333, 0.6667, 0.4968], ["Ga", 0.3333, 0.1667, 0.4968], ["Ga", 0.5, 0.5, 0.4968], ["Ga", 0.6667, 0.8333, 0.4968], ["Ga", 0.5, 0.0, 0.4968], ["Ga", 0.6667, 0.3333, 0.4968], ["Ga", 0.8333, 0.6667, 0.4968], ["Ga", 0.8333, 0.1667, 0.4968], ["N", 0.1667, 0.6667, 0.4829], ["N", 0.3333, 1.0, 0.4829], ["N", 0.1667, 0.1667, 0.4829], ["N", 0.3333, 0.5, 0.4829], ["N", 0.5, 0.8333, 0.4829], ["N", 0.5, 0.3333, 0.4829], ["N", 0.6667, 0.6667, 0.4829], ["N", 0.8333, 1.0, 0.4829], ["N", 0.6667, 0.1667, 0.4829], ["N", 0.8333, 0.5, 0.4829], ["N", 0.0, 0.8333, 0.4829], ["N", 1.0, 0.3333, 0.4829], ["Ga", 0.1667, 0.6667, 0.4404], ["Ga", 0.3333, 1.0, 0.4404], ["Ga", 0.1667, 0.1667, 0.4404], ["Ga", 0.3333, 0.5, 0.4404], ["Ga", 0.5, 0.8333, 0.4404], ["Ga", 0.5, 0.3333, 0.4404], ["Ga", 0.6667, 0.6667, 0.4404], ["Ga", 0.8333, 1.0, 0.4404], ["Ga", 0.6667, 0.1667, 0.4404], ["Ga", 0.8333, 0.5, 0.4404], ["Ga", 0.0, 0.8333, 0.4404], ["Ga", 1.0, 0.3333, 0.4404], ["N", 0.0, 0.5, 0.4265], ["N", 0.1667, 0.8333, 0.4265], ["N", 0.0, 0.0, 0.4265], ["N", 0.1667, 0.3333, 0.4265], ["N", 0.3333, 0.6667, 0.4265], ["N", 0.3333, 0.1667, 0.4265], ["N", 0.5, 0.5, 0.4265], ["N", 0.6667, 0.8333, 0.4265], ["N", 0.5, 0.0, 0.4265], ["N", 0.6667, 0.3333, 0.4265], ["N", 0.8333, 0.6667, 0.4265], ["N", 0.8333, 0.1667, 0.4265], ["Ga", 0.0, 0.5, 0.3839], ["Ga", 0.1667, 0.8333, 0.3839], ["Ga", 0.0, 0.0, 0.3839], ["Ga", 0.1667, 0.3333, 0.3839], ["Ga", 0.3333, 0.6667, 0.3839], ["Ga", 0.3333, 0.1667, 0.3839], ["Ga", 0.5, 0.5, 0.3839], ["Ga", 0.6667, 0.8333, 0.3839], ["Ga", 0.5, 0.0, 0.3839], ["Ga", 0.6667, 0.3333, 0.3839], ["Ga", 0.8333, 0.6667, 0.3839], ["Ga", 0.8333, 0.1667, 0.3839], ["N", 0.1667, 0.6667, 0.37], ["N", 0.3333, 1.0, 0.37], ["N", 0.1667, 0.1667, 0.37], ["N", 0.3333, 0.5, 0.37], ["N", 0.5, 0.8333, 0.37], ["N", 0.5, 0.3333, 0.37], ["N", 0.6667, 0.6667, 0.37], ["N", 0.8333, 1.0, 0.37], ["N", 0.6667, 0.1667, 0.37], ["N", 0.8333, 0.5, 0.37], ["N", 0.0, 0.8333, 0.37], ["N", 1.0, 0.3333, 0.37], ["H", 0.3333, 1.0, 0.3479], ["H", 0.1667, 0.1667, 0.3479], ["H", 0.3333, 0.5, 0.3479], ["H", 0.5, 0.8333, 0.3479], ["H", 0.6667, 0.6667, 0.3479], ["H", 0.6667, 0.1667, 0.3479], ["H", 0.8333, 0.5, 0.3479], ["H", 0.0, 0.8333, 0.3479], ["H", 1.0, 0.3333, 0.3479], ["Ga", 0.0018, 0.4977, 0.002], ["Ga", 0.1698, 0.8333, 0.0051], ["Ga", 0.0008, 0.0001, 0.9998], ["Ga", 0.1634, 0.3299, 0.0008], ["Ga", 0.3385, 0.6664, 0.0024], ["Ga", 0.3284, 0.1634, 0.9989], ["Ga", 0.5051, 0.4977, 0.9985], ["Ga", 0.6677, 0.8347, 0.9998], ["Ga", 0.5011, 0.0029, 0.9992], ["Ga", 0.6642, 0.3282, 0.0], ["Ga", 0.835, 0.6644, 0.9991], ["Ga", 0.832, 0.1639, 0.0003], ["N", 0.1694, 0.6627, 0.0158], ["N", 0.3354, 0.003, 0.015], ["N", 0.1638, 0.1646, 0.0147], ["N", 0.3358, 0.4963, 0.0131], ["N", 0.5038, 0.8369, 0.0148], ["N", 0.4978, 0.3293, 0.0132], ["N", 0.6707, 0.6684, 0.0135], ["N", 0.8337, 0.9987, 0.0138], ["N", 0.6673, 0.166, 0.0143], ["N", 0.8321, 0.4971, 0.0137], ["N", 0.9988, 0.8317, 0.0137], ["N", 0.9964, 0.3302, 0.0149], ["Ga", 0.1671, 0.6654, 0.0576], ["Ga", 0.3351, 0.0019, 0.0569], ["Ga", 0.1665, 0.1662, 0.0565], ["Ga", 0.334, 0.499, 0.0561], ["Ga", 0.5012, 0.8348, 0.0567], ["Ga", 0.4994, 0.3327, 0.0559], ["Ga", 0.6672, 0.6671, 0.056], ["Ga", 0.8333, 0.9998, 0.0563], ["Ga", 0.6668, 0.1666, 0.0564], ["Ga", 0.8327, 0.4996, 0.0563], ["Ga", 0.9986, 0.8331, 0.0566], ["Ga", 0.9993, 0.3325, 0.0568], ["N", 0.0, 0.5, 0.0703], ["N", 0.1667, 0.8333, 0.0703], ["N", 0.0, 0.0, 0.0703], ["N", 0.1667, 0.3333, 0.0703], ["N", 0.3333, 0.6667, 0.0703], ["N", 0.3333, 0.1667, 0.0703], ["N", 0.5, 0.5, 0.0703], ["N", 0.6667, 0.8333, 0.0703], ["N", 0.5, 0.0, 0.0703], ["N", 0.6667, 0.3333, 0.0703], ["N", 0.8333, 0.6667, 0.0703], ["N", 0.8333, 0.1667, 0.0703], ["Ga", 0.0, 0.5, 0.1129], ["Ga", 0.1667, 0.8333, 0.1129], ["Ga", 0.0, 0.0, 0.1129], ["Ga", 0.1667, 0.3333, 0.1129], ["Ga", 0.3333, 0.6667, 0.1129], ["Ga", 0.3333, 0.1667, 0.1129], ["Ga", 0.5, 0.5, 0.1129], ["Ga", 0.6667, 0.8333, 0.1129], ["Ga", 0.5, 0.0, 0.1129], ["Ga", 0.6667, 0.3333, 0.1129], ["Ga", 0.8333, 0.6667, 0.1129], ["Ga", 0.8333, 0.1667, 0.1129], ["N", 0.1667, 0.6667, 0.1268], ["N", 0.3333, 1.0, 0.1268], ["N", 0.1667, 0.1667, 0.1268], ["N", 0.3333, 0.5, 0.1268], ["N", 0.5, 0.8333, 0.1268], ["N", 0.5, 0.3333, 0.1268], ["N", 0.6667, 0.6667, 0.1268], ["N", 0.8333, 1.0, 0.1268], ["N", 0.6667, 0.1667, 0.1268], ["N", 0.8333, 0.5, 0.1268], ["N", 0.0, 0.8333, 0.1268], ["N", 1.0, 0.3333, 0.1268], ["Ga", 0.1667, 0.6667, 0.1693], ["Ga", 0.3333, 1.0, 0.1693], ["Ga", 0.1667, 0.1667, 0.1693], ["Ga", 0.3333, 0.5, 0.1693], ["Ga", 0.5, 0.8333, 0.1693], ["Ga", 0.5, 0.3333, 0.1693], ["Ga", 0.6667, 0.6667, 0.1693], ["Ga", 0.8333, 1.0, 0.1693], ["Ga", 0.6667, 0.1667, 0.1693], ["Ga", 0.8333, 0.5, 0.1693], ["Ga", 0.0, 0.8333, 0.1693], ["Ga", 1.0, 0.3333, 0.1693], ["N", 0.0, 0.5, 0.1832], ["N", 0.1667, 0.8333, 0.1832], ["N", 0.0, 0.0, 0.1832], ["N", 0.1667, 0.3333, 0.1832], ["N", 0.3333, 0.6667, 0.1832], ["N", 0.3333, 0.1667, 0.1832], ["N", 0.5, 0.5, 0.1832], ["N", 0.6667, 0.8333, 0.1832], ["N", 0.5, 0.0, 0.1832], ["N", 0.6667, 0.3333, 0.1832], ["N", 0.8333, 0.6667, 0.1832], ["N", 0.8333, 0.1667, 0.1832], ["Ga", 0.0, 0.5, 0.2257], ["Ga", 0.1667, 0.8333, 0.2257], ["Ga", 0.0, 0.0, 0.2257], ["Ga", 0.1667, 0.3333, 0.2257], ["Ga", 0.3333, 0.6667, 0.2257], ["Ga", 0.3333, 0.1667, 0.2257], ["Ga", 0.5, 0.5, 0.2257], ["Ga", 0.6667, 0.8333, 0.2257], ["Ga", 0.5, 0.0, 0.2257], ["Ga", 0.6667, 0.3333, 0.2257], ["Ga", 0.8333, 0.6667, 0.2257], ["Ga", 0.8333, 0.1667, 0.2257], ["N", 0.1667, 0.6667, 0.2397], ["N", 0.3333, 1.0, 0.2397], ["N", 0.1667, 0.1667, 0.2397], ["N", 0.3333, 0.5, 0.2397], ["N", 0.5, 0.8333, 0.2397], ["N", 0.5, 0.3333, 0.2397], ["N", 0.6667, 0.6667, 0.2397], ["N", 0.8333, 1.0, 0.2397], ["N", 0.6667, 0.1667, 0.2397], ["N", 0.8333, 0.5, 0.2397], ["N", 0.0, 0.8333, 0.2397], ["N", 1.0, 0.3333, 0.2397], ["H", 0.3333, 1.0, 0.2618], ["H", 0.1667, 0.1667, 0.2618], ["H", 0.3333, 0.5, 0.2618], ["H", 0.5, 0.8333, 0.2618], ["H", 0.6667, 0.6667, 0.2618], ["H", 0.6667, 0.1667, 0.2618], ["H", 0.8333, 0.5, 0.2618], ["H", 0.0, 0.8333, 0.2618], ["H", 1.0, 0.3333, 0.2618], ["Ti", 0.9595, 0.8068, 0.6708], ["N", 0.551, 0.4742, 0.7003], ["O", 0.4389, 0.6138, 0.9121], ["O", 0.9932, 0.1668, 0.6925], ["Ti", 0.4715, 0.3191, 0.672], ["O", 0.3285, 0.5678, 0.7503], ["O", 0.7912, 0.7102, 0.8395], ["O", 0.8097, 0.1457, 0.9596], ["O", 0.2803, 0.1542, 0.9608], ["O", 0.1159, 0.3108, 0.9624], ["O", 0.963, 0.5819, 0.9079], ["Al", 0.1569, 0.175, 0.6689], ["N", 0.6769, 0.4726, 0.8996], ["N", 0.2627, 0.5672, 0.8618], ["Ti", 0.1671, 0.1319, 0.9309], ["O", 0.0064, 0.8999, 0.858], ["Al", 0.2858, 0.1418, 0.732], ["O", 0.3309, 0.711, 0.6489], ["Ti", 0.1672, 0.6751, 0.6709], ["O", 0.3982, 0.0261, 0.8799], ["O", 0.2855, 0.9811, 0.7337], ["O", 0.5488, 0.2344, 0.6991], ["O", 0.9943, 0.4445, 0.8679], ["Al", 0.1605, 0.5128, 0.7369], ["O", 0.2855, 0.2134, 0.6974], ["Ti", 0.3198, 0.4599, 0.8928], ["O", 0.6074, 0.29, 0.6486], ["O", 0.315, 0.2072, 0.6466], ["O", 0.663, 0.2951, 0.7921], ["O", 0.6594, 0.3194, 0.9587], ["Ti", 0.3535, 0.5513, 0.7881], ["O", 0.6545, 0.8327, 0.6493], ["Ti", 0.9194, 0.1088, 0.8173], ["O", 0.1192, 0.091, 0.7461], ["Ti", 0.8129, 0.4173, 0.8885], ["Ti", 0.6427, 0.5453, 0.8604], ["O", 0.8238, 0.2958, 0.6811], ["O", 0.818, 0.8172, 0.6916], ["O", 0.3793, 0.4068, 0.7944], ["Ti", 0.5655, 0.0468, 0.8735], ["O", 0.1612, 0.9912, 0.9109], ["O", 0.4485, 0.4801, 0.8639], ["O", 0.1449, 0.4601, 0.9127], ["Ti", 0.8278, 0.868, 0.8649], ["O", 0.6025, 0.4231, 0.8279], ["O", 0.0492, 0.727, 0.8073], ["Ti", 0.1482, 0.6067, 0.8872], ["N", 0.6632, 0.005, 0.6946], ["O", 0.1524, 0.6716, 0.7506], ["O", 0.8481, 0.1317, 0.6468], ["Ti", 0.9967, 0.339, 0.6751], ["O", 0.4832, 0.6843, 0.8131], ["Al", 0.2249, 0.9018, 0.8896], ["O", 0.3823, 0.6976, 0.9625], ["O", 0.1913, 0.5545, 0.8022], ["Ti", 0.349, 0.8414, 0.9472], ["O", 0.825, 0.883, 0.9062], ["Ti", 0.9763, 0.7329, 0.841], ["Ti", 0.6295, 0.643, 0.6776], ["Ti", 0.7413, 0.3658, 0.8267], ["O", 0.9832, 0.1551, 0.9183], ["O", 0.1253, 0.7915, 0.6484], ["O", 0.6951, 0.2472, 0.8592], ["O", 0.8187, 0.6713, 0.6495], ["Ti", 0.0329, 0.6581, 0.9426], ["O", 0.8345, 0.5303, 0.853], ["Ti", 0.8555, 0.315, 0.7701], ["O", 0.8156, 0.0106, 0.8489], ["O", 0.2715, 0.2934, 0.9096], ["O", 0.5269, 0.0146, 0.6514], ["O", 0.4933, 0.9118, 0.7495], ["Ti", 0.0062, 0.3178, 0.9342], ["O", 0.8263, 0.1687, 0.796], ["Ti", 0.6146, 0.3957, 0.7259], ["O", 0.5193, 0.7006, 0.6929], ["Ti", 0.8389, 0.9847, 0.9365], ["O", 0.8033, 0.9753, 0.7457], ["O", 0.4409, 0.2579, 0.7521], ["O", 0.1136, 0.4967, 0.7], ["O", 0.9058, 0.5143, 0.7647], ["O", 0.8222, 0.3085, 0.9185], ["Al", 0.057, 0.5936, 0.788], ["O", 0.7974, 0.5149, 0.7155], ["Al", 0.6402, 0.1741, 0.6739], ["O", 0.0432, 0.5061, 0.6491], ["Al", 0.6697, 0.161, 0.9405], ["N", 0.0131, 0.9917, 0.6545], ["O", 0.1802, 0.8101, 0.9658], ["Ti", 0.674, 0.0213, 0.7355], ["N", 0.5523, 0.5299, 0.9584], ["Ti", 0.0923, 0.4392, 0.8359], ["O", 0.5211, 0.4986, 0.6486], ["O", 0.1292, 0.7534, 0.8652], ["Al", 0.5182, 0.6697, 0.9455], ["Ti", 0.5254, 0.3705, 0.7853], ["O", 0.0294, 0.3713, 0.7566], ["O", 0.9356, 0.4332, 0.8126], ["Ti", 0.6748, 0.4843, 0.9406], ["Ti", 0.4696, 0.6964, 0.8517], ["O", 0.933, 0.7855, 0.7495], ["O", 0.6323, 0.7191, 0.8696], ["N", 0.2311, 0.7658, 0.9151], ["N", 0.4968, 0.0149, 0.9581], ["O", 0.5078, 0.8737, 0.8576], ["Ti", 0.9474, 0.6458, 0.7338], ["O", 0.6371, 0.5014, 0.7625], ["O", 0.9799, 0.9928, 0.9592], ["O", 0.8574, 0.6378, 0.958], ["O", 0.6699, 0.833, 0.9581], ["O", 0.1401, 0.3135, 0.651], ["Ti", 0.5143, 0.8468, 0.6735], ["Ti", 0.9539, 0.9588, 0.7577], ["O", 0.0711, 0.2707, 0.8328], ["O", 0.0464, 0.7277, 0.6979], ["O", 0.7359, 0.2077, 0.742], ["O", 0.9568, 0.9935, 0.7967], ["Ti", 0.3194, 0.8446, 0.7348], ["Ti", 0.845, 0.0136, 0.6748], ["O", 0.019, 0.5073, 0.9612], ["O", 0.3313, 0.7961, 0.6973], ["O", 0.6364, 0.0504, 0.9085]]}, "structure_after_r2scan": {"lattice_angstrom": [[9.567, 5.524, 0.0], [-9.567, 5.524, 0.0], [0.0, 0.0, 46.019]], "sites_fractional": [["Ga", 0.0032, 0.5018, 0.6094], ["Ga", 0.1644, 0.832, 0.6086], ["Ga", 0.002, 0.9999, 0.612], ["Ga", 0.165, 0.3338, 0.6106], ["Ga", 0.3332, 0.6723, 0.6096], ["Ga", 0.3316, 0.1716, 0.6083], ["Ga", 0.5007, 0.5007, 0.6089], ["Ga", 0.6647, 0.8334, 0.6088], ["Ga", 0.5028, 0.0042, 0.6114], ["Ga", 0.6615, 0.3307, 0.6097], ["Ga", 0.8311, 0.6669, 0.6089], ["Ga", 0.8342, 0.1612, 0.6078], ["N", 0.1665, 0.6675, 0.5946], ["N", 0.3338, 0.0022, 0.5972], ["N", 0.1622, 0.167, 0.5953], ["N", 0.3325, 0.5027, 0.5971], ["N", 0.4999, 0.8375, 0.5955], ["N", 0.4997, 0.3352, 0.5943], ["N", 0.6657, 0.6673, 0.5951], ["N", 0.8349, 0.9948, 0.5951], ["N", 0.669, 0.1676, 0.5958], ["N", 0.8326, 0.4988, 0.5972], ["N", 0.9988, 0.8337, 0.5956], ["N", 0.999, 0.3334, 0.5957], ["Ga", 0.1668, 0.6668, 0.5529], ["Ga", 0.3339, 0.0004, 0.5539], ["Ga", 0.1651, 0.1663, 0.5534], ["Ga", 0.3329, 0.5003, 0.5539], ["Ga", 0.5, 0.8343, 0.5534], ["Ga", 0.5001, 0.3338, 0.5528], ["Ga", 0.6666, 0.667, 0.5531], ["Ga", 0.8342, 0.9987, 0.5532], ["Ga", 0.6667, 0.1666, 0.5535], ["Ga", 0.8332, 0.4997, 0.5539], ["Ga", 0.9998, 0.8342, 0.5534], ["Ga", 0.0003, 0.3335, 0.5534], ["N", 0.0, 0.5, 0.5394], ["N", 0.1667, 0.8333, 0.5394], ["N", 0.0, 0.0, 0.5394], ["N", 0.1667, 0.3333, 0.5394], ["N", 0.3333, 0.6667, 0.5394], ["N", 0.3333, 0.1667, 0.5394], ["N", 0.5, 0.5, 0.5394], ["N", 0.6667, 0.8333, 0.5394], ["N", 0.5, 0.0, 0.5394], ["N", 0.6667, 0.3333, 0.5394], ["N", 0.8333, 0.6667, 0.5394], ["N", 0.8333, 0.1667, 0.5394], ["Ga", 0.0, 0.5, 0.4968], ["Ga", 0.1667, 0.8333, 0.4968], ["Ga", 0.0, 0.0, 0.4968], ["Ga", 0.1667, 0.3333, 0.4968], ["Ga", 0.3333, 0.6667, 0.4968], ["Ga", 0.3333, 0.1667, 0.4968], ["Ga", 0.5, 0.5, 0.4968], ["Ga", 0.6667, 0.8333, 0.4968], ["Ga", 0.5, 0.0, 0.4968], ["Ga", 0.6667, 0.3333, 0.4968], ["Ga", 0.8333, 0.6667, 0.4968], ["Ga", 0.8333, 0.1667, 0.4968], ["N", 0.1667, 0.6667, 0.4829], ["N", 0.3333, 1.0, 0.4829], ["N", 0.1667, 0.1667, 0.4829], ["N", 0.3333, 0.5, 0.4829], ["N", 0.5, 0.8333, 0.4829], ["N", 0.5, 0.3333, 0.4829], ["N", 0.6667, 0.6667, 0.4829], ["N", 0.8333, 1.0, 0.4829], ["N", 0.6667, 0.1667, 0.4829], ["N", 0.8333, 0.5, 0.4829], ["N", 0.0, 0.8333, 0.4829], ["N", 1.0, 0.3333, 0.4829], ["Ga", 0.1667, 0.6667, 0.4404], ["Ga", 0.3333, 1.0, 0.4404], ["Ga", 0.1667, 0.1667, 0.4404], ["Ga", 0.3333, 0.5, 0.4404], ["Ga", 0.5, 0.8333, 0.4404], ["Ga", 0.5, 0.3333, 0.4404], ["Ga", 0.6667, 0.6667, 0.4404], ["Ga", 0.8333, 1.0, 0.4404], ["Ga", 0.6667, 0.1667, 0.4404], ["Ga", 0.8333, 0.5, 0.4404], ["Ga", 0.0, 0.8333, 0.4404], ["Ga", 1.0, 0.3333, 0.4404], ["N", 0.0, 0.5, 0.4265], ["N", 0.1667, 0.8333, 0.4265], ["N", 0.0, 0.0, 0.4265], ["N", 0.1667, 0.3333, 0.4265], ["N", 0.3333, 0.6667, 0.4265], ["N", 0.3333, 0.1667, 0.4265], ["N", 0.5, 0.5, 0.4265], ["N", 0.6667, 0.8333, 0.4265], ["N", 0.5, 0.0, 0.4265], ["N", 0.6667, 0.3333, 0.4265], ["N", 0.8333, 0.6667, 0.4265], ["N", 0.8333, 0.1667, 0.4265], ["Ga", 0.0, 0.5, 0.3839], ["Ga", 0.1667, 0.8333, 0.3839], ["Ga", 0.0, 0.0, 0.3839], ["Ga", 0.1667, 0.3333, 0.3839], ["Ga", 0.3333, 0.6667, 0.3839], ["Ga", 0.3333, 0.1667, 0.3839], ["Ga", 0.5, 0.5, 0.3839], ["Ga", 0.6667, 0.8333, 0.3839], ["Ga", 0.5, 0.0, 0.3839], ["Ga", 0.6667, 0.3333, 0.3839], ["Ga", 0.8333, 0.6667, 0.3839], ["Ga", 0.8333, 0.1667, 0.3839], ["N", 0.1667, 0.6667, 0.37], ["N", 0.3333, 1.0, 0.37], ["N", 0.1667, 0.1667, 0.37], ["N", 0.3333, 0.5, 0.37], ["N", 0.5, 0.8333, 0.37], ["N", 0.5, 0.3333, 0.37], ["N", 0.6667, 0.6667, 0.37], ["N", 0.8333, 1.0, 0.37], ["N", 0.6667, 0.1667, 0.37], ["N", 0.8333, 0.5, 0.37], ["N", 0.0, 0.8333, 0.37], ["N", 1.0, 0.3333, 0.37], ["H", 0.3333, 1.0, 0.3479], ["H", 0.1667, 0.1667, 0.3479], ["H", 0.3333, 0.5, 0.3479], ["H", 0.5, 0.8333, 0.3479], ["H", 0.6667, 0.6667, 0.3479], ["H", 0.6667, 0.1667, 0.3479], ["H", 0.8333, 0.5, 0.3479], ["H", 0.0, 0.8333, 0.3479], ["H", 1.0, 0.3333, 0.3479], ["Ga", 0.0016, 0.4966, 0.0026], ["Ga", 0.1702, 0.8337, 0.003], ["Ga", 0.0027, 0.0023, 0.9997], ["Ga", 0.165, 0.3316, 0.0003], ["Ga", 0.3398, 0.6681, 0.0015], ["Ga", 0.3303, 0.1667, 0.9987], ["Ga", 0.5041, 0.499, 0.998], ["Ga", 0.6693, 0.8368, 0.9994], ["Ga", 0.503, 0.0039, 0.9987], ["Ga", 0.6648, 0.3296, 1.0], ["Ga", 0.8319, 0.6642, 0.0006], ["Ga", 0.8325, 0.1652, 0.9997], ["N", 0.1702, 0.6648, 0.015], ["N", 0.3346, 0.0027, 0.0141], ["N", 0.1654, 0.1663, 0.0145], ["N", 0.3361, 0.4983, 0.0131], ["N", 0.5046, 0.8377, 0.0146], ["N", 0.4996, 0.3318, 0.0132], ["N", 0.6693, 0.6694, 0.0138], ["N", 0.8354, 0.0007, 0.0135], ["N", 0.6687, 0.1677, 0.0141], ["N", 0.8324, 0.4978, 0.0141], ["N", 1.0, 0.8325, 0.0131], ["N", 0.9974, 0.3298, 0.0148], ["Ga", 0.1676, 0.6663, 0.0572], ["Ga", 0.3346, 0.0016, 0.0563], ["Ga", 0.1667, 0.1666, 0.0564], ["Ga", 0.334, 0.4994, 0.056], ["Ga", 0.5013, 0.8348, 0.0565], ["Ga", 0.4996, 0.3332, 0.0558], ["Ga", 0.6666, 0.6672, 0.0561], ["Ga", 0.8333, 0.0, 0.0561], ["Ga", 0.6669, 0.1667, 0.0563], ["Ga", 0.8325, 0.4993, 0.0566], ["Ga", 0.9994, 0.8335, 0.0563], ["Ga", 0.9994, 0.3321, 0.0568], ["N", 0.0, 0.5, 0.0703], ["N", 0.1667, 0.8333, 0.0703], ["N", 0.0, 0.0, 0.0703], ["N", 0.1667, 0.3333, 0.0703], ["N", 0.3333, 0.6667, 0.0703], ["N", 0.3333, 0.1667, 0.0703], ["N", 0.5, 0.5, 0.0703], ["N", 0.6667, 0.8333, 0.0703], ["N", 0.5, 0.0, 0.0703], ["N", 0.6667, 0.3333, 0.0703], ["N", 0.8333, 0.6667, 0.0703], ["N", 0.8333, 0.1667, 0.0703], ["Ga", 0.0, 0.5, 0.1129], ["Ga", 0.1667, 0.8333, 0.1129], ["Ga", 0.0, 0.0, 0.1129], ["Ga", 0.1667, 0.3333, 0.1129], ["Ga", 0.3333, 0.6667, 0.1129], ["Ga", 0.3333, 0.1667, 0.1129], ["Ga", 0.5, 0.5, 0.1129], ["Ga", 0.6667, 0.8333, 0.1129], ["Ga", 0.5, 0.0, 0.1129], ["Ga", 0.6667, 0.3333, 0.1129], ["Ga", 0.8333, 0.6667, 0.1129], ["Ga", 0.8333, 0.1667, 0.1129], ["N", 0.1667, 0.6667, 0.1268], ["N", 0.3333, 1.0, 0.1268], ["N", 0.1667, 0.1667, 0.1268], ["N", 0.3333, 0.5, 0.1268], ["N", 0.5, 0.8333, 0.1268], ["N", 0.5, 0.3333, 0.1268], ["N", 0.6667, 0.6667, 0.1268], ["N", 0.8333, 1.0, 0.1268], ["N", 0.6667, 0.1667, 0.1268], ["N", 0.8333, 0.5, 0.1268], ["N", 0.0, 0.8333, 0.1268], ["N", 1.0, 0.3333, 0.1268], ["Ga", 0.1667, 0.6667, 0.1693], ["Ga", 0.3333, 1.0, 0.1693], ["Ga", 0.1667, 0.1667, 0.1693], ["Ga", 0.3333, 0.5, 0.1693], ["Ga", 0.5, 0.8333, 0.1693], ["Ga", 0.5, 0.3333, 0.1693], ["Ga", 0.6667, 0.6667, 0.1693], ["Ga", 0.8333, 1.0, 0.1693], ["Ga", 0.6667, 0.1667, 0.1693], ["Ga", 0.8333, 0.5, 0.1693], ["Ga", 0.0, 0.8333, 0.1693], ["Ga", 1.0, 0.3333, 0.1693], ["N", 0.0, 0.5, 0.1832], ["N", 0.1667, 0.8333, 0.1832], ["N", 0.0, 0.0, 0.1832], ["N", 0.1667, 0.3333, 0.1832], ["N", 0.3333, 0.6667, 0.1832], ["N", 0.3333, 0.1667, 0.1832], ["N", 0.5, 0.5, 0.1832], ["N", 0.6667, 0.8333, 0.1832], ["N", 0.5, 0.0, 0.1832], ["N", 0.6667, 0.3333, 0.1832], ["N", 0.8333, 0.6667, 0.1832], ["N", 0.8333, 0.1667, 0.1832], ["Ga", 0.0, 0.5, 0.2257], ["Ga", 0.1667, 0.8333, 0.2257], ["Ga", 0.0, 0.0, 0.2257], ["Ga", 0.1667, 0.3333, 0.2257], ["Ga", 0.3333, 0.6667, 0.2257], ["Ga", 0.3333, 0.1667, 0.2257], ["Ga", 0.5, 0.5, 0.2257], ["Ga", 0.6667, 0.8333, 0.2257], ["Ga", 0.5, 0.0, 0.2257], ["Ga", 0.6667, 0.3333, 0.2257], ["Ga", 0.8333, 0.6667, 0.2257], ["Ga", 0.8333, 0.1667, 0.2257], ["N", 0.1667, 0.6667, 0.2397], ["N", 0.3333, 1.0, 0.2397], ["N", 0.1667, 0.1667, 0.2397], ["N", 0.3333, 0.5, 0.2397], ["N", 0.5, 0.8333, 0.2397], ["N", 0.5, 0.3333, 0.2397], ["N", 0.6667, 0.6667, 0.2397], ["N", 0.8333, 1.0, 0.2397], ["N", 0.6667, 0.1667, 0.2397], ["N", 0.8333, 0.5, 0.2397], ["N", 0.0, 0.8333, 0.2397], ["N", 1.0, 0.3333, 0.2397], ["H", 0.3333, 1.0, 0.2618], ["H", 0.1667, 0.1667, 0.2618], ["H", 0.3333, 0.5, 0.2618], ["H", 0.5, 0.8333, 0.2618], ["H", 0.6667, 0.6667, 0.2618], ["H", 0.6667, 0.1667, 0.2618], ["H", 0.8333, 0.5, 0.2618], ["H", 0.0, 0.8333, 0.2618], ["H", 1.0, 0.3333, 0.2618], ["Ti", 0.9647, 0.8135, 0.6709], ["N", 0.5652, 0.4849, 0.6995], ["O", 0.4558, 0.6323, 0.9108], ["O", 0.0034, 0.1775, 0.6922], ["Ti", 0.4805, 0.3275, 0.6717], ["O", 0.3368, 0.5865, 0.7499], ["O", 0.8034, 0.7318, 0.8394], ["O", 0.8121, 0.1506, 0.9588], ["O", 0.2953, 0.1722, 0.9604], ["O", 0.1271, 0.3213, 0.9618], ["O", 0.9897, 0.6101, 0.9091], ["Al", 0.1657, 0.1837, 0.669], ["N", 0.692, 0.4916, 0.9], ["N", 0.2812, 0.5909, 0.8612], ["Ti", 0.1793, 0.1491, 0.9309], ["O", 0.0173, 0.9228, 0.858], ["Al", 0.2976, 0.1556, 0.7318], ["O", 0.3337, 0.7164, 0.6488], ["Ti", 0.1709, 0.6825, 0.6712], ["O", 0.4028, 0.063, 0.8725], ["O", 0.2969, 0.9947, 0.7319], ["O", 0.5568, 0.2424, 0.6989], ["O", 0.0112, 0.47, 0.8683], ["Al", 0.168, 0.5283, 0.737], ["O", 0.2962, 0.228, 0.6973], ["Ti", 0.3357, 0.4784, 0.8919], ["O", 0.6136, 0.2948, 0.6484], ["O", 0.3213, 0.2122, 0.6465], ["O", 0.6775, 0.314, 0.7921], ["O", 0.6605, 0.3213, 0.9584], ["Ti", 0.3649, 0.5714, 0.7877], ["O", 0.6464, 0.8246, 0.649], ["Ti", 0.9388, 0.1292, 0.8175], ["O", 0.1288, 0.1013, 0.7449], ["Ti", 0.8329, 0.4378, 0.8884], ["Ti", 0.6533, 0.5656, 0.8603], ["O", 0.8321, 0.3013, 0.6798], ["O", 0.8213, 0.8257, 0.6908], ["O", 0.393, 0.4279, 0.7932], ["Ti", 0.5697, 0.0794, 0.8707], ["O", 0.1773, 0.0105, 0.9106], ["O", 0.4613, 0.4858, 0.8645], ["O", 0.16, 0.4828, 0.9129], ["Ti", 0.8385, 0.8878, 0.8649], ["O", 0.6214, 0.4523, 0.8263], ["O", 0.0593, 0.7443, 0.8077], ["Ti", 0.176, 0.6395, 0.8878], ["N", 0.6688, 0.0146, 0.6942], ["O", 0.1577, 0.6853, 0.7501], ["O", 0.8491, 0.1281, 0.6465], ["Ti", 0.0069, 0.3504, 0.6754], ["O", 0.4938, 0.7086, 0.8119], ["Al", 0.2462, 0.931, 0.8878], ["O", 0.384, 0.7012, 0.9617], ["O", 0.2014, 0.5729, 0.802], ["Ti", 0.356, 0.8494, 0.946], ["O", 0.8302, 0.8978, 0.9062], ["Ti", 0.9879, 0.7542, 0.8416], ["Ti", 0.6349, 0.654, 0.6772], ["Ti", 0.757, 0.3929, 0.8262], ["O", 0.9906, 0.1679, 0.9181], ["O", 0.1281, 0.7969, 0.6481], ["O", 0.7123, 0.2763, 0.8589], ["O", 0.8242, 0.6789, 0.6492], ["Ti", 0.0121, 0.6514, 0.946], ["O", 0.8489, 0.5545, 0.8539], ["Ti", 0.864, 0.327, 0.7703], ["O", 0.8293, 0.0299, 0.8482], ["O", 0.2777, 0.3092, 0.9093], ["O", 0.5321, 0.0186, 0.6512], ["O", 0.5013, 0.9216, 0.7491], ["Ti", 0.0215, 0.3373, 0.9334], ["O", 0.8427, 0.1835, 0.7956], ["Ti", 0.6253, 0.4044, 0.7255], ["O", 0.5266, 0.7111, 0.6944], ["Ti", 0.852, 0.9998, 0.937], ["O", 0.8164, 0.9894, 0.7437], ["O", 0.4517, 0.2711, 0.7519], ["O", 0.1232, 0.5109, 0.6997], ["O", 0.9144, 0.529, 0.7657], ["O", 0.8414, 0.3301, 0.9183], ["Al", 0.0653, 0.6094, 0.7888], ["O", 0.8095, 0.5191, 0.7158], ["Al", 0.6461, 0.1781, 0.674], ["O", 0.0487, 0.5129, 0.6489], ["Al", 0.6732, 0.1716, 0.9405], ["N", 0.0205, 0.9991, 0.6545], ["O", 0.1741, 0.8048, 0.9628], ["Ti", 0.6824, 0.032, 0.7351], ["N", 0.5469, 0.5319, 0.9579], ["Ti", 0.1072, 0.4611, 0.8367], ["O", 0.5242, 0.5033, 0.6486], ["O", 0.1385, 0.774, 0.8664], ["Al", 0.5236, 0.6791, 0.9453], ["Ti", 0.5375, 0.3889, 0.7848], ["O", 0.0368, 0.3854, 0.7557], ["O", 0.9474, 0.4503, 0.813], ["Ti", 0.6663, 0.4823, 0.9404], ["Ti", 0.483, 0.7314, 0.8503], ["O", 0.9391, 0.7979, 0.7489], ["O", 0.6378, 0.738, 0.8676], ["N", 0.2961, 0.8114, 0.9087], ["N", 0.5051, 0.0182, 0.9579], ["O", 0.5241, 0.9095, 0.8543], ["Ti", 0.9552, 0.6563, 0.7344], ["O", 0.6484, 0.5163, 0.7614], ["O", 0.9929, 0.0047, 0.959], ["O", 0.8442, 0.6336, 0.9594], ["O", 0.6768, 0.8394, 0.9581], ["O", 0.1452, 0.3195, 0.6506], ["Ti", 0.5144, 0.8493, 0.6742], ["Ti", 0.9643, 0.9725, 0.7577], ["O", 0.0883, 0.2933, 0.8327], ["O", 0.0509, 0.7359, 0.6975], ["O", 0.7448, 0.2181, 0.742], ["O", 0.9721, 0.0119, 0.7964], ["Ti", 0.328, 0.8568, 0.7347], ["Ti", 0.8538, 0.0228, 0.676], ["O", 0.0091, 0.4998, 0.9618], ["O", 0.3355, 0.8043, 0.697], ["O", 0.6316, 0.0857, 0.9062]]}, "definitions": "The barrier for holes is the channel's valence edge less the insulator's, and that for electrons is the insulator's conduction edge less the channel's. By our own rule, the glass's valence edge passes over one filled level for every 20 anions, which in oxides usually puts it 0.2 to 0.7 eV under the highest, and with nitrogen can put it further. Its conduction edge passes over up to as many empty levels that are spread over fewer than ten atoms.", "run_times": ["r²SCAN and HSE06 on the channel's crystal (4 atoms): 11 s on 16 vCPUs (Intel Xeon).", "melt, quench and vibrations of the glass with PET-MAD, 6 runs (112 atoms): 1,138 to 1,196 s each on 4 vCPUs (Intel Xeon).", "r²SCAN relaxation of the glass in the DFT code, 6 runs (112 atoms): 337 to 763 s each on 16 vCPUs (AMD EPYC, Intel Xeon).", "levels of the glass in the DFT code, once with HSE06 and twice with dielectric-dependent PBE0, 6 runs (112 atoms): 339 to 1,018 s each on 16 vCPUs (AMD EPYC).", "melt and quench of the insulator on the channel with PET-MAD, 10 runs (289 atoms): 732 to 1,384 s each on 16 vCPUs (AMD EPYC, Intel Xeon).", "r²SCAN relaxation of the stack in the DFT code, 10 runs (379 atoms): 357 to 1,357 s each on 16 vCPUs (AMD EPYC, Intel Xeon)."]}